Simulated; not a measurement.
{"series": "infrared bands: recombinative desorption, as the crystal changes (reaction: H* + H* → H₂(g); face: (001)-2×1; cover of the other sites: H; site: two neighbouring top atoms that aren't dimerised, of which only the first reacts)", "what_changes": "the crystal", "about": "These values are gathered from the members' own records, and the series may have further members that aren't given here. A pair of members is compared in the methods that have both. The methods disagree on it if two put it in opposite orders, each by more than any stated margin, and it's otherwise too close to tell if one is within that margin. Signs are counted likewise. A percentage is null where the mean size is within the margin. Agreement between methods doesn't show that they're right.", "quantities": [{"quantity": "the harmonic wavenumber of the mean A–H stretch of AH, after the step, in cm⁻¹", "methods_and_checks": ["Plane-wave PAW DFT on slabs in VASP 6.6.1, with each method's force constants at its own minimum, for the atoms around the named group alone. In the quantity's name, M stands for an added group's central atom, A for one of the face's own atoms other than C, N, O or a chalcogen, and Hal for a halogen. A mean is over r²SCAN+rVV10's modes of that motion, by our code's assignment, whatever their phase or intensity, so neither it nor a highest mode need be where a member's band peaks. The other methods' modes are matched to those. Anharmonicity, which these values lack, lowers a stretch of H by about 4%, or more if it's hydrogen-bonded. Against 31 measured bands of groups on semiconductors, r²SCAN+rVV10's wavenumbers (with anharmonicity for stretches of H, and otherwise harmonic) are a median 0.6% off, or 12 cm⁻¹, with 12 too high. 30 are within 6%, and the worst is 7% off. Of 23 differences of 20 cm⁻¹ or more between like bands, 23 have the right sign, and their median error is 30%. That passed our marks, which were a median of 2.5%, nine in ten within 6%, four signs in five, and differences to 50%."], "members": [{"member": "Ge, with both atoms from the first of two neighbouring top atoms that aren't dimerised (GeH–H and GeH–H)", "note": "Here it's the mean Ge–H stretch of GeH on two Ge.", "r²SCAN+rVV10": 2061.0, "rev-vdW-DF2": 1964.0, "PBEsol": 1994.0}, {"member": "Si, with both atoms from the first of two neighbouring top atoms that aren't dimerised (SiH–H and SiH–H)", "note": "Here it's the mean Si–H stretch of SiH on two Si.", "r²SCAN+rVV10": 2166.0, "rev-vdW-DF2": 2088.0, "PBEsol": 2091.0}], "agreement": {"margin": 10.0, "all methods": {"on_each_member's_sign": {"agree": 2, "disagree": 0}, "on_each_pair's_order": {"agree": 1, "disagree": 0}}, "rev-vdW-DF2 against r²SCAN+rVV10": {"on_each_member's_sign": {"agree": 2, "disagree": 0}, "on_each_pair's_order": {"agree": 1, "disagree": 0}, "mean_difference": -87.5, "mean_absolute_difference_as_percent_of_the_mean_size": 4.1, "mean_absolute_difference_in_changes_between_members_as_percent_of_their_mean_size": 18.1}, "PBEsol against r²SCAN+rVV10": {"on_each_member's_sign": {"agree": 2, "disagree": 0}, "on_each_pair's_order": {"agree": 1, "disagree": 0}, "mean_difference": -71.0, "mean_absolute_difference_as_percent_of_the_mean_size": 3.4, "mean_absolute_difference_in_changes_between_members_as_percent_of_their_mean_size": 7.6}}}]}